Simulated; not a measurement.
{"formula": "NaInO2", "space_group": "R-3m", "property": "relaxed structure and formation energy", "method": {"name": "r²SCAN", "program": "dft", "known_error": "On oxides and halides in our tests, it missed measured formation enthalpies by 0.07 eV per atom and volumes by 1% on average. Its competing phases and elements may have used one too. Put on one zero, their energies agreed within 0.13 meV per atom in nine of ten, but about one magnetic run in fifty ended in another state."}, "notes": ["A learned potential took the relaxation's first steps, and DFT finished it. No distortion of lower symmetry was looked for, except any that an order of spins or orbitals brings, so the crystal may be unstable against one.", "The hull is built from a list of measured and predicted phases of these elements, in the same method. Most of those were relaxed by a learned potential and then loosely by DFT, which in a few left the potential's cell as it was.", "The formation energy is relative to bcc Na, tetragonal In and O₂ molecules.", "The gap in r²SCAN is typically 20 to 30% too narrow, by our tests."], "values": {"formation_energy_eV_per_atom": -1.88, "energy_above_hull_meV_per_atom": 0, "cohesive_energy_eV_per_atom": 4.17, "band_gap_eV": 2.69, "gap_is_direct": false, "least_direct_gap_eV": 2.77, "density_g_per_cm3": 5.7, "volume_Å3_per_atom": 12.37, "magnetic_order": "none", "dimensions_of_bonding": 3, "is_polar": false, "nearest_neighbours_Å": {"In–O": 2.2, "Na–O": 2.43}, "neighbours": {"Na": "6 O at 2.43 Å [NaO₆ octahedron, angles 84 to 96°]", "In": "6 O at 2.20 Å [InO₆ octahedron, angles 85 to 95°]", "O": "3 In at 2.20 Å and 3 Na at 2.43 Å"}, "shortest_distances_of_other_pairs_Å": {"Na–Na": 3.24, "In–In": 3.24, "Na–In": 3.3}, "lowest_mixture_of_other_formulas": [{"formula": "In2O3", "space_group": "Ia-3", "share_of_atoms": 0.5, "formation_energy_eV_per_atom": -1.851, "structure_is_from": "the Materials Project"}, {"formula": "Na5InO4", "space_group": "Pbca", "share_of_atoms": 0.5, "formation_energy_eV_per_atom": -1.567, "structure_is_from": "the Materials Project"}], "energy_above_that_mixture_meV_per_atom": -171}, "measured": ["The measured optical gap is 3.85 eV, from a Tauc plot, at an unstated temperature, by diffuse reflectance, on a powder, taken here to be of the form with space group R-3m (Xiong et al., arXiv:2102.01154, 2021).", "Measured: band gap 3.9 eV (rhombohedral delafossite, powder, diffuse reflectance spectroscopy).", "Measured: band gap 3.9 eV (powder)."], "structure": {"cell": {"a": 3.241, "c": 16.317}, "sites": [["Na", "3a", 0, 0, 0], ["In", "3b", 0, 0, 0.5], ["O", "6c", 0, 0, 0.2381]], "relaxed_in": "r²SCAN", "before_relaxation": {"source": "a calculated one from the Materials Project", "space_group": "R-3m", "cell": {"a": 3.246, "c": 16.278}, "sites": [["Na", "3a", 0, 0, 0], ["In", "3b", 0, 0, 0.5], ["O", "6c", 0, 0, 0.2384]]}}, "notes_on_the_results": {"notes": ["Through its 6 O, Na shares edges with 6 Na and 6 In, and corners with 6 In. Through its 6 O, In shares edges with 6 Na and 6 In, and corners with 6 Na.", "Learned potentials relaxed some other structures of this formula and put them higher, and DFT didn't calculate them, so one may still be lower. The nearest are in space groups I4_1/amd and Pna2_1, and are estimated to lie about 55 and 155 meV per atom higher.", "The relaxed crystal is itself among the listed phases, one from the Materials Project, and the Materials Project or the COD lists a sample in its space group.", "No moments survive from a start with parallel spins.", "The band gap is indirect, from the zone-boundary point k = (0, 0, 1.5) to Γ. The least direct gap lies at Γ. Here k is in the reciprocal axes of the conventional cell."]}, "run_times": {"relaxation_and_ground_state": ["r²SCAN single point, 2 runs (4 atoms): 4 s (864 k-points) and 12 s (196 k-points, spin-polarised) on 4 vCPUs (AMD EPYC).", "r²SCAN relaxation (4 atoms, 196 k-points, 5 steps): 6 s on 4 vCPUs (Intel Xeon Platinum 8259CL).", "r²SCAN single point with band energies, 2 runs (4 atoms, 196 k-points): 2 s (bands at 18 k-points) and 4 s (bands at 150 k-points) on 4 vCPUs.", "Together these used 1.9 vCPU-minutes."]}}